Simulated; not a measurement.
{"formula": "Ta2Se3", "space_group": "C2/m", "property": "relaxed structure and formation energy", "method": {"name": "r²SCAN+rVV10", "program": "dft", "known_error": "On layered crystals in our tests, it missed measured formation enthalpies by 0.08 eV per atom and volumes by 1.9% on average. Its competing phases and elements may have used any of our builds. Put on one zero, their energies agreed within 0.13 meV per atom in nine of ten, but about one magnetic run in fifty ended in another state."}, "notes": ["The values with spin–orbit coupling rest on a further run, with no atom moved. All the others leave it out.", "The hull is built from a list of measured and predicted phases of these elements, in the same method. Most of those were relaxed by a learned potential and then loosely by DFT, which in a few left the potential's cell as it was.", "In our tests the cohesive energies of 22 transition metals missed by 0.4 eV per atom on average, and a compound carries its elements' errors in proportion.", "The states at the Fermi level are averaged over about 0.1 eV.", "A label such as Ta1 counts that element's sites, in the structure's order.", "The formation energy is relative to bcc Ta and trigonal Se."], "caution": "Some of these results are doubtful; see the notes after them.", "structure": {"cell": {"a": 13.468, "b": 3.329, "c": 11.851, "beta": 123.22}, "sites": [["Ta", "4i", 0.086, 0, 0.1411], ["Ta", "4i", 0.2543, 0, 0.6066], ["Se", "4i", 0.0799, 0, 0.3533], ["Se", "4i", 0.3171, 0, 0.2886], ["Se", "4i", 0.3964, 0, 0.0271]], "relaxed_in": "r²SCAN+rVV10", "before_relaxation": {"source": "a calculated one from the Alexandria database", "space_group": "C2/m", "cell": {"a": 14.345, "b": 3.345, "c": 12.162, "beta": 124.61}, "sites": [["Ta", "4i", 0.0854, 0, 0.141], ["Ta", "4i", 0.2571, 0, 0.6067], ["Se", "4i", 0.0849, 0, 0.3531], ["Se", "4i", 0.3076, 0, 0.2876], ["Se", "4i", 0.4033, 0, 0.0276]]}}, "values": {"formation_energy_eV_per_atom": -0.859, "energy_above_hull_meV_per_atom": 18, "cohesive_energy_eV_per_atom": 5.82, "band_gap_eV": 0.0, "states_at_fermi_level_per_eV_per_atom": 0.16, "unenhanced_sommerfeld_coefficient_mJ_per_K2_per_mol_of_atoms": 0.37, "density_g_per_cm3": 8.95, "volume_Å3_per_atom": 22.23, "magnetic_order": "none", "formation_energy_with_spin_orbit_eV_per_atom": -0.859, "band_gap_with_spin_orbit_eV": 0.0, "states_at_fermi_level_with_spin_orbit_per_eV_per_atom": 0.16, "dimensions_of_bonding": 2, "is_polar": false, "nearest_neighbours_Å": {"Ta–Se": 2.56}, "neighbours": {"Ta1": "6 Se at 2.56 to 2.71 Å and 5 Ta (1 at 2.84, 2 at 3.05 and 2 at 3.33 Å) [TaSe₆ trigonal prism]", "Ta2": "5 Se (2 at 2.56 and 3 at 2.61 Å) and 6 Ta (2 at 2.97, 2 at 3.05 and 2 at 3.33 Å)", "Se1": "4 Ta (1 at 2.56 and 3 at 2.61 Å)", "Se2": "3 Ta (2 at 2.56 and 1 at 2.60 Å)", "Se3": "4 Ta (2 at 2.70 and 2 at 2.71 Å)"}, "lowest_mixture_of_other_formulas": [{"formula": "Ta3Se4", "space_group": "P6_3/m", "share_of_atoms": 0.525, "formation_energy_eV_per_atom": -0.842, "structure_is_by_analogy": true}, {"formula": "Ta7Se12", "space_group": "C2/m", "share_of_atoms": 0.475, "formation_energy_eV_per_atom": -0.915, "structure_is_by_analogy": true}], "energy_above_that_mixture_meV_per_atom": 18}, "measured": ["Measured on Ta2Se3 (Mo2S3 type, P21/m): density 10.04 g/cm³ (X-ray density, X-ray diffraction)."], "notes_on_the_results": {"notes": ["DFT reaches this structure both by itself and after a learned potential has taken the relaxation's first steps. No distortion of lower symmetry was looked for, except any that an order of spins or orbitals brings, so the crystal may be unstable against one.", "Through its 6 Se, Ta1 shares a face with 1 Ta, edges with 6 Ta, and a corner with 1 Ta (Ta–Se–Ta 130°). Through its 5 Se, Ta2 shares edges with 6 Ta, and a corner with 1 Ta (Ta–Se–Ta 130°).", "The strongest bonds, judged by their lengths, form layers, and the shortest contact between those is Se–Se at 3.59 Å.", "Another structure of this formula, one built by analogy with a form of Nb₂Te₃, in space group C2/m too but with its atoms arranged differently, lies 16 meV per atom below the crystal. That structure has a formation energy of −0.875 eV per atom and 20.1 Å³ per atom, and is listed with 10 atoms in its primitive cell. On its own mesh of k-points, that structure's gap is zero in r²SCAN+rVV10.", "Another structure of this formula, one from the Materials Project in space group P2_1/m, lies 11 meV per atom below the crystal.", "No lower state came from starting with parallel spins.", "It has no gap, as the valence and conduction bands overlap, by at least 0.26 eV.", "With spin–orbit coupling it has no gap, as the valence and conduction bands overlap by at least 0.21 eV. Without it there is none, as they overlap by at least 0.26 eV. The two overlaps come from different k-points, so a change in them needn't all be the coupling's."]}, "run_times": {"relaxation_and_ground_state": ["The learned potential PET-MAD, first guess at the structure, which DFT may not use (10 atoms): 20 s on 4 vCPUs (AMD EPYC).", "r²SCAN+rVV10 single point, 2 runs (10 atoms, 48 k-points, spin-polarised): 18 to 19 s each on 4 vCPUs (AMD EPYC).", "r²SCAN+rVV10 single point, 3 runs (10 atoms, 225 k-points, light settings): from 7 s to 12 s (spin-polarised) on 16 vCPUs (AMD EPYC), summing to 28 s.", "r²SCAN+rVV10 relaxation, 5 runs (10 atoms): from 11 s (81 k-points, 7 steps) to 25 s (225 k-points, 10 steps) on 16 vCPUs (AMD EPYC), summing to 87 s.", "r²SCAN+rVV10 single point with band energies, 3 runs (10 atoms, 225 k-points): from 9 s (bands at 30 k-points) to 21 s (bands at 296 k-points) on 16 vCPUs (AMD EPYC), summing to 40 s.", "r²SCAN+rVV10 single point with density of states (10 atoms, 108 k-points, 864-point k-mesh for the density of states): 13 s on 16 vCPUs (AMD EPYC).", "r²SCAN+rVV10+SOC single point with density of states (10 atoms, 108 k-points, 864-point k-mesh for the density of states): 38 s on 16 vCPUs (AMD EPYC).", "r²SCAN+rVV10+SOC single point with band energies (10 atoms, 108 k-points, bands at 11 k-points): 19 s on 16 vCPUs (AMD EPYC).", "Together these used 64 vCPU-minutes."]}}